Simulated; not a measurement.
{"formula": "HfZrPdAu", "space_group": "P4mm", "property": "Mössbauer parameters", "of": {"nucleus": "197Au"}, "method": {"name": "r²SCAN", "program": "dft", "known_error": "Those of linear gold(I) were 11 to 38% too small, and those of square-planar gold(III) up to 1.9 mm/s off, most of all where the measured one is near zero."}, "notes": ["Spin–orbit coupling is left out, which can move the gradients at and beside Hf and Au. In our tests it moved some heavy elements' by next to nothing, and Bi's in Bi₂Se₃ by over half.", "The line was fitted to shifts from −1.47 to +2.45 mm/s, so one outside that range may be further off."], "values": {"sites": {"Au": {"isomer_shift_mm_per_s": null, "quadrupole_splitting_mm_per_s": -2.03, "Vzz_1e21_V_per_m2": -19.1, "asymmetry": 0, "Vzz_axis": "along c (towards a neighbouring Hf)"}}}, "structure": {"cell": {"a": 3.446, "c": 6.398}, "sites": [["Hf", "1a", 0, 0, 0], ["Zr", "1b", 0.5, 0.5, 0.3063], ["Pd", "1b", 0.5, 0.5, 0.7898], ["Au", "1a", 0, 0, 0.5396]], "relaxed_in": "r²SCAN", "starting_structure": "a calculated one from the Alexandria database"}, "ground_state": {"method": "r²SCAN", "program": "dft", "energy_above_hull_meV_per_atom": 12, "magnetic_order": "none"}, "notes_on_the_results": {"notes": ["The parameters are for atoms at rest. Velocities are for the γ ray of 77.3 keV. The splitting has the sign of eQVzz, for the ground level's tabulated quadrupole moment Q of +547 mb (Stone, IAEA, INDC(NDS)-0833, 2021).", "At Au the isomer shift comes out as +5.29 mm/s.", "By Löwdin's projections in the DFT code, Au's d orbitals hold 9.58 electrons, and dxy + dx²−y² − (dxz + dyz)/2 − dz² is +0.04, with z along the axis of Vzz. These counts move charge from anions to cations, so they compare only between sites with like neighbours, and to about 0.03 electron. A positive imbalance makes Vzz more positive, but uneven p orbitals, which aren't counted, often outweigh it.", "The isomer shift is against a source in Pt, from the density at the nucleus by a straight line that is fitted to the measured shifts of 12 sites. It misses those by nearly a fifth of their range, so the shift isn't given as a value."]}, "run_times": {"this_property": ["r²SCAN single point with electric field gradients (4 atoms, 12,696 k-points): 9.4 min on 4 vCPUs (Intel Xeon).", "r²SCAN single point with electric field gradients on a coarser k-mesh as a check (4 atoms, 5,202 k-points): 1.8 min on 4 vCPUs (Intel Xeon).", "r²SCAN single point (4 atoms, 2,744 k-points): 37 s on 4 vCPUs (AMD EPYC).", "Together these used 47 vCPU-minutes."]}}